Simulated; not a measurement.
{"formula": "Ni6Ge2Si", "space_group": "P-62m", "property": "relaxed structure and formation energy", "method": {"name": "r²SCAN", "program": "dft", "known_error": "On alloys and other crystals with few anions or none in our tests, it missed measured formation enthalpies by 0.05 eV per atom and volumes by 1.5% on average. Its competing phases and elements may have used one too. Put on one zero, their energies agreed within 0.13 meV per atom in nine of ten, but about one magnetic run in fifty ended in another state."}, "notes": ["A learned potential took the relaxation's first steps, and DFT finished it. No distortion of lower symmetry was looked for, except any that an order of spins or orbitals brings, so the crystal may be unstable against one.", "The hull is built from a list of measured and predicted phases of these elements, in the same method. Most of those were relaxed by a learned potential and then loosely by DFT, which in a few left the potential's cell as it was.", "In our tests the cohesive energies of 22 transition metals missed by 0.4 eV per atom on average, and a compound carries its elements' errors in proportion.", "The states at the Fermi level are averaged over about 0.1 eV.", "A label such as Ni1 counts that element's sites, in the structure's order.", "The formation energy is relative to ferromagnetic fcc Ni, diamond Ge and diamond Si.", "Our list of phases has no other structure of this formula, so none was compared."], "structure": {"cell": {"a": 6.167, "c": 3.154}, "sites": [["Ni", "3f", 0.2587, 0, 0], ["Ni", "3g", 0.6155, 0, 0.5], ["Ge", "2c", "1/3", "2/3", 0], ["Si", "1b", 0, 0, 0.5]], "relaxed_in": "r²SCAN", "before_relaxation": {"source": "a calculated one from the Open Quantum Materials Database", "space_group": "P-62m", "cell": {"a": 6.488, "c": 2.912}, "sites": [["Ni", "3f", 0.2764, 0, 0], ["Ni", "3g", 0.6272, 0, 0.5], ["Ge", "2c", "1/3", "2/3", 0], ["Si", "1b", 0, 0, 0.5]]}}, "values": {"formation_energy_eV_per_atom": -0.363, "energy_above_hull_meV_per_atom": 0, "cohesive_energy_eV_per_atom": 4.85, "band_gap_eV": 0.0, "states_at_fermi_level_per_eV_per_atom": 0.26, "unenhanced_sommerfeld_coefficient_mJ_per_K2_per_mol_of_atoms": 0.61, "density_g_per_cm3": 8.4, "volume_Å3_per_atom": 11.54, "magnetic_order": "none", "dimensions_of_bonding": 3, "is_polar": false, "nearest_neighbours_Å": {"Ni–Si": 2.24, "Ni–Ge": 2.32}, "neighbours": {"Ni1": "2 Si at 2.24 Å, 2 Ge at 2.32 Å and 8 Ni (4 at 2.62, 2 at 2.71 and 2 at 2.76 Å)", "Ni2": "1 Si at 2.37 Å, 4 Ge at 2.48 Å and 6 Ni (4 at 2.62 and 2 at 2.71 Å)", "Ge": "9 Ni (3 at 2.32 and 6 at 2.48 Å)", "Si": "9 Ni (6 at 2.24 and 3 at 2.37 Å) [tricapped trigonal prism]"}, "shortest_distances_of_other_pairs_Å": {"Ge–Ge": 3.15, "Si–Si": 3.15, "Ge–Si": 3.89}, "lowest_mixture_of_other_formulas": [{"formula": "Ni5Ge3", "space_group": "C2/c", "share_of_atoms": 0.444, "formation_energy_eV_per_atom": -0.27, "structure_is_from": "the Materials Project"}, {"formula": "Ni2Si", "space_group": "Pnma", "share_of_atoms": 0.333, "formation_energy_eV_per_atom": -0.529, "structure_is_from": "the Materials Project"}, {"formula": "Ni3Ge", "space_group": "Pm-3m", "share_of_atoms": 0.222, "formation_energy_eV_per_atom": -0.244, "structure_is_from": "the Materials Project"}], "energy_above_that_mixture_meV_per_atom": -13}, "notes_on_the_results": {"notes": ["No lower state came from starting with parallel spins.", "Its electrons could fill whole bands, but these overlap the next by at least 1.07 eV."]}, "run_times": {"relaxation_and_ground_state": ["The learned potential PET-OMat, first guess at the structure, which DFT may not use (9 atoms): 11 s on 4 vCPUs (AMD EPYC).", "r²SCAN single point, 5 runs (9 atoms): from 13 s (128 k-points, spin-polarised) to 23 s (1,024 k-points) on 4 vCPUs (AMD EPYC), summing to 85 s.", "r²SCAN relaxation (9 atoms, 468 k-points, 8 steps): 32 s on 4 vCPUs (AMD EPYC).", "r²SCAN single point with band energies (9 atoms, 637 k-points, bands at 200 k-points): 36 s on 4 vCPUs (AMD EPYC).", "Together these used 11 vCPU-minutes."]}}